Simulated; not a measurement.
{"formula": "Sr2LaUO6", "space_group": "P2_1/c", "property": "magnetic ground state among collinear orders", "method": {"name": "r²SCAN+U (U = 1 eV on uranium)", "program": "dft", "known_error": "On oxides and halides of Ce and uranium we have tested it on only two measured magnets, which are too few to give its error."}, "notes": ["The moments are spins alone, and a site's is that within a sphere whose radius is about 0.4 of its atom's shortest bond.", "The values with spin–orbit coupling rest on a further run, with no atom moved and the spins started along c. All the others leave it out. A small change in an actinide's spin doesn't show that the coupling matters little.", "The moments on uranium are the spins alone, without the orbital moment, which opposes the spin and is usually as large or larger. The real moments on uranium, and their order, may be quite different, or they may vanish.", "In our tests on UO₂, CeO₂ and CeF₃, the gap in r²SCAN+U was about 1 to 3 eV too narrow (against the measured gaps in Chen and Kaltsoyannis, J. Phys. Chem. C 126, 11426, 2022; Lukens et al., Chemical Science, 2023; and Itoh et al., Journal of Luminescence, 2009).", "With spin–orbit coupling a gap in r²SCAN+U is usually too narrow, so it needn't be nearer the real one than the gap without."], "caution": "Some of these results are doubtful; see the notes after them.", "values": {"magnetic_order": "ferromagnetic", "kind_of_order_is_decided_in_this_method": false, "net_moment_μB_per_formula_unit": 1.0, "magnetisation_T": 0.071, "site_moments_μB": {"U": 0.9}, "with_spin_orbit": {"sizes_of_spin_moments_μB": {"U": 0.84}, "net_spin_moment_μB_per_formula_unit": 0.95}, "without_it_on_the_same_k_points": {"sizes_of_spin_moments_μB": {"U": 0.9}, "net_spin_moment_μB_per_formula_unit": 1.0}, "list_of_orders": [{"order": "spins opposed in all of the U–U pairs at 6.04 Å, half at 6.14 Å and none at 6.24 Å", "energy_meV_per_magnetic_atom": -0.2}, {"order": "spins opposed in none of the U–U pairs at 6.04 Å, half at 6.14 Å and all at 6.24 Å", "energy_meV_per_magnetic_atom": -0.1}, {"order": "parallel spins", "energy_meV_per_magnetic_atom": 0}, {"order": "spins opposed in none of the U–U pairs at 6.04 Å, half at 6.14 Å and none at 6.24 Å", "energy_meV_per_magnetic_atom": 0.0}]}, "structure": {"cell": {"a": 6.043, "b": 6.24, "c": 10.571, "beta": 124.83}, "sites": [["Sr", "4e", 0.2609, 0.0486, 0.7469], ["La", "2a", 0, 0, 0], ["U", "2d", 0.5, 0, 0.5], ["O", "4e", 0.1504, 0.0544, 0.2658], ["O", "4e", 0.2672, 0.6851, 0.0555], ["O", "4e", 0.3859, 0.2152, 0.0692]], "relaxed_in": "r²SCAN+U (U = 1 eV on uranium)", "starting_structure": "a calculated one from the Alexandria database"}, "ground_state": {"method": "r²SCAN+U", "program": "dft", "energy_above_hull_meV_per_atom": 0}, "notes_on_the_results": {"notes": ["By their coarse meshes of k-points, the list's energies can be several meV off.", "The lowest orders that were compared lie within 1 meV per magnetic atom of each other, so in this method the crystal would order only below about 10 K, if at all, unless other pairs of spins couple more strongly.", "The magnetic order is undecided, since the lowest states are too close to rank with confidence. One of them has opposed spins and no net moment, and the values are for another.", "No state is clearly lower than this one, of those found from nine collinear starts. The list's distances and energies, per U, are from rougher runs with fewer k-points, on the structure relaxed from parallel spins. With the full k-points, and relaxed only where that promised a gain, the best other state lies 0.2 meV per U lower. That is so slight that parallel spins are shown by convention. The gap depends on the order: in r²SCAN+U and on the same k-points, another state, with opposed spins and no net moment, has a gap that is 0.12 eV wider. The list leaves out further states, from +0.1 up.", "The electrons with a U may settle in several states, and this is the lowest that a search found in this cell."]}}